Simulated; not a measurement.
{"formula": "Lu2Si2O7", "space_group": "P2_1/c", "property": "band gap under pressure", "method": {"name": "r²SCAN, from cells of slightly less and more volume with the shape and atoms relaxed, at 0 K", "program": "dft", "known_error": "In our tests of r²SCAN on nine mostly stiff crystals without moments, the gap's dE/d ln V was on average 1.0 eV from the measured one and its dE/dP 7 meV per GPa, though a soft crystal's error per GPa can be many times that."}, "notes": ["The remaining notes are on the crystal's structure and ground state.", "The gap in r²SCAN is typically 20 to 30% too narrow, by our tests."], "structure": {"cell": {"a": 4.703, "b": 10.629, "c": 5.492, "beta": 96.25}, "sites": [["Lu", "4e", 0.3912, 0.1512, 0.5925], ["Si", "4e", 0.1396, 0.613, 0.3534], ["O", "2a", 0, 0, 0], ["O", "4e", 0.1198, 0.2045, 0.2567], ["O", "4e", 0.2958, 0.5504, 0.1301], ["O", "4e", 0.3779, 0.684, 0.5412]], "relaxed_in": "r²SCAN", "starting_structure": "a calculated one from the Open Quantum Materials Database"}, "values": {"gap_slope_with_pressure_meV_per_GPa": 23.5, "gap_slope_with_log_volume_eV": -3.57, "least_direct_gap_slope_with_log_volume_eV": -3.57, "hydrostatic_bulk_modulus_GPa": 152}, "ground_state": {"method": "r²SCAN", "program": "dft", "energy_above_hull_meV_per_atom": 0, "band_gap_eV": 5.49, "magnetic_order": "none"}, "notes_on_the_results": {"notes": ["With 2% less and more volume (steps of 0.02 in ln V), and the shape and atoms relaxed, the pressure changes by +3.15 and −2.93 GPa, which is a bulk modulus of 152 GPa. Each 1% of volume changes a by 0.36%, b by 0.26% and c by 0.39%, and the angles too.", "The r²SCAN gap changes by +68 meV when squeezed and by −75 meV when stretched, so dE/d ln V is −3.57 eV and dE/dP is 23.5 meV per GPa.", "The gap stays direct, so the least direct gap has nearly the same slope."]}, "run_times": {"this_property": ["r²SCAN relaxation in a fixed cell, 7 runs (22 atoms, 144 k-points): from 17 s (1 step) to 35 s (4 steps) on 16 vCPUs (AMD EPYC), summing to 3.1 min.", "r²SCAN single point with band energies, 3 runs (22 atoms, 40 k-points, bands at 46 k-points): 9 to 11 s each on 16 vCPUs (AMD EPYC), summing to 29 s.", "Together these used 58 vCPU-minutes."]}}